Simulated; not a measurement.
{"formula": "Na2CaZrSi2O7F2", "space_group": "P2_1/c", "property": "point defect", "of": {"defect": "O vacancy", "site": ["O", "4e", 0.1343, 0.5194, 0.226]}, "method": {"name": "DD-RSH-CAM supercell at one k-point, with the atoms held where r²SCAN left them after a search in PBEsol, and corrected for its size", "program": "VASP 6.6.1, with our DFT code for the band gap and the permittivities, and pydefect 0.10.1 for the correction", "known_error": "Seven anion vacancies' levels were 0.2 eV from measured ones on average."}, "notes": ["VASP then ran DD-RSH-CAM on three of the defect's structures and on the perfect cell, with the atoms held. Those are the states that were stable in r²SCAN or might become so, and the hybrid hasn't tested any other charge. The valence-band top is the perfect cell's highest level, moved by r²SCAN's step from its k-point to the true top, and the gap of 9.5 eV is DD-RSH-CAM's by our DFT code. DD-RSH-CAM's share of exact exchange falls from 100% at short range to 37% at long range, which is the inverse of the crystal's electronic permittivity, and is half way between at 0.4 Å. Where a band edge is made of d levels whose shell isn't full, DD-RSH-CAM's gap can be far too wide: by 1 to 3 eV in the monoxides from MnO to NiO (Liu et al., 2020, J. Phys.: Condens. Matter 32, 015502). In our tests it is 0.7 eV too wide in TiO₂, whose shell is empty, and in LiCoO₂, whose cobalt has no moment, it is 6.5 eV where HSE06 gives 4.2.", "Only the nearest neighbours are listed, so longer bonds may be left out.", "The remaining notes are on the crystal's structure and ground state.", "The gap in r²SCAN is typically 20 to 30% too narrow, by our tests."], "caution": "Some of these results are doubtful; see the notes after them.", "structure": {"cell": {"a": 7.276, "b": 10.495, "c": 10.018, "beta": 89.93}, "sites": [["Na", "4e", 0.1139, 0.0743, 0.1182], ["Na", "4e", 0.3721, 0.5648, 0.3781], ["Ca", "4e", 0.1278, 0.7017, 0.1076], ["Zr", "4e", 0.3735, 0.197, 0.3892], ["Si", "4e", 0.097, 0.1193, 0.6697], ["Si", "4e", 0.3457, 0.6203, 0.8345], ["O", "4e", 0.1253, 0.6507, 0.8382], ["O", "4e", 0.1343, 0.5194, 0.226], ["O", "4e", 0.1625, 0.143, 0.5156], ["O", "4e", 0.1666, 0.2363, 0.7648], ["O", "4e", 0.381, 0.0245, 0.2861], ["O", "4e", 0.4126, 0.6464, 0.9859], ["O", "4e", 0.4221, 0.7285, 0.7333], ["F", "4e", 0.1331, 0.611, 0.5168], ["F", "4e", 0.3742, 0.1267, 0.9879]], "relaxed_in": "r²SCAN", "starting_structure": "a measured one from the Crystallography Open Database"}, "values": {"host_band_gap_eV": 9.47, "stable_charges": [2, 0], "further_charges_may_be_stable": true, "transition_levels": [{"charges": "+2/0", "above_valence_band_eV": 5.61, "below_conduction_band_eV": 3.87}]}, "ground_state": {"method": "r²SCAN", "program": "our DFT code", "energy_above_hull_meV_per_atom": 0, "magnetic_order": "none"}, "notes_on_the_results": {"notes": ["Charges from +2 to 0 were calculated, in a supercell of 120 atoms whose images lie 12.4 Å apart. There, at one mean-value k-point, away from Γ, VASP relaxed eight defect structures with PBEsol, and then, with r²SCAN, the best at each charge that the defect held. A relaxation stops, often at its first step in the second functional, once it is predicted to gain under 4 meV more in the first or 8 meV in the second, and that gain is counted. One that runs out of steps may have up to 50 meV left. The size correction (after Kumagai and Oba) uses a static permittivity of 7.4 to 13.1 by axis. Of three sites it is on the one that is lowest at a charge of +2, by 0.43 and 2.36 eV in PBEsol. Its other charges were started only there, and on another site its levels may differ. Of the seven sites that O has, only three were calculated.", "As the Fermi level rises through the gap, the defect's charge goes from +2 to 0. (+2/0) lies 5.61 eV above the valence-band top and 3.87 eV below the conduction-band bottom. It takes more than one electron at once (negative U), and there the charge +1 lies 0.59 eV higher. No negative state was found to be stable in the gap.", "Counting from the valence-band top, the study from r²SCAN's energies, in HSE06's gap of 6.7 eV, has (+2/0) at 3.69 eV. That puts (+2/0) 3.04 eV below HSE06's conduction-band bottom.", "At a charge of +2, one F atom nearby moves 1.2 Å towards the site, and then has 1 Si at 1.69 Å, 1 Na at 2.28 Å and 1 Ca at 2.39 Å. At a charge of 0, its nearest Si (at first 1.59 Å away) moves about 0.15 Å inwards.", "At a charge of 0, DD-RSH-CAM leaves a force of 1.1 eV/Å, net of any in the perfect cell, on an atom, so that state might gain up to some tenths of an eV by relaxing.", "No run was made at a negative charge, since the search stops where PBEsol shows no level of the defect's own for more electrons, so such a state isn't ruled out."]}, "run_times": {"this_property": ["Our DFT code, r²SCAN DFPT permittivity and Born charges with their ground state (60 atoms, 16 k-points, further k-points of its own for the field's response): 95 s on 16 vCPUs (Intel Xeon).", "Our DFT code, RPA@r²SCAN dielectric matrix at one q-point with its ground state (60 atoms, 2 k-points, 3,192 empty bands, 100 eV screening cutoff): 17 min on 16 vCPUs (Intel Xeon).", "Our DFT code, DD-RSH-CAM single point (60 atoms, 12 k-points): 4.0 min on 32 vCPUs (Intel Xeon).", "Our DFT code, DD-RSH-CAM's screened stand-in single point with band energies (60 atoms, 12 k-points, bands at 3 k-points): 7.0 min on 32 vCPUs (Intel Xeon).", "Our DFT code, r²SCAN single point (60 atoms, 16 k-points): 8 s on 16 vCPUs (AMD EPYC).", "Our DFT code, HSE06 single point with band energies (60 atoms, 12 k-points, bands at 3 k-points): 5.2 min on 32 vCPUs (Intel Xeon).", "Our DFT code, r²SCAN single point with band energies (60 atoms, 36 k-points, bands at 4 k-points): 39 s on 16 vCPUs (Intel Xeon).", "Our DFT code, r²SCAN DFPT Γ-point phonons, permittivity and Born charges with their ground state (60 atoms, 16 k-points, further k-points of its own for the field's response): 7.2 min on 16 vCPUs (Intel Xeon).", "pydefect, finite-size charge corrections, 10 runs: 2 to 3 s each on 4 vCPUs (AMD EPYC), summing to 27 s.", "Its runs, timed or not, include those on the perfect crystal, and the semilocal search for the defect's structures."]}}